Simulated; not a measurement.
{"formula": "Cs2KIrF6", "space_group": "Fm-3m", "property": "spin–orbit splittings at the band edges", "method": {"name": "r²SCAN with spin–orbit coupling", "program": "dft", "known_error": "In our tests on 11 semiconductors with no atom heavier than tellurium, r²SCAN's split-off energies were typically 5% under the measured ones (in Carrier and Wei, arXiv:cond-mat/0403409), while its gaps are usually too narrow, and its spin splittings have had only one test against measurement (Sakano et al., arXiv:1205.3005)."}, "notes": ["The bands, and so the gap, were made self-consistent with spin–orbit coupling, with no atom moved.", "The crystal has an inversion, which with time reversal keeps every level twofold, so no band's spins are split.", "The remaining notes are on the crystal's structure and ground state.", "In our tests on compounds of Rh, Ir, Pd, Pt or Au with oxygen or a halogen, the gap in r²SCAN was typically 30 to 50% narrower than HSE06's, which may itself be too wide.", "With spin–orbit coupling a gap in r²SCAN is usually too narrow, so it needn't be nearer the real one than the gap without."], "structure": {"cell": {"a": 9.1}, "sites": [["Cs", "8c", 0.25, 0.25, 0.25], ["K", "4a", 0, 0, 0], ["Ir", "4b", 0.5, 0.5, 0.5], ["F", "24e", 0.2782, 0, 0]], "relaxed_in": "r²SCAN", "starting_structure": "a calculated one from the Alexandria database"}, "values": {"r²SCAN_gap_without_the_coupling_eV": 3.07, "r²SCAN_gap_with_the_coupling_eV": 2.75, "valence_top_at": "X", "conduction_bottom_at": "X", "valence_split_off_energy_eV": 0.75, "valence_spin_splitting_meV": 0, "valence_spin_splitting_coefficient_α_eV_Å": 0, "conduction_spin_splitting_meV": 0, "conduction_spin_splitting_coefficient_α_eV_Å": 0}, "ground_state": {"method": "r²SCAN", "program": "dft", "energy_above_hull_meV_per_atom": 0, "magnetic_order": "none"}, "notes_on_the_results": {"notes": ["Without the coupling, the valence edge at W has three levels within 69 meV. With it, the second pair of levels there lies 737 meV lower than the first, and the third 777 meV lower. That fits one threefold level which the crystal field has split, with a split-off energy of 755 meV, though the levels' orbitals weren't examined. The coupling has the reverse of its sign in p orbitals, so papers often give this energy a minus sign.", "Without the coupling, the conduction edge isn't a threefold level that lies clear of the other bands, so it gets no split-off energy."]}, "run_times": {"this_property": ["r²SCAN+SOC single point with band energies (10 atoms, 4×4×4 k-mesh, with a search for the band edges over many further k-points): 6 s on 16 vCPUs (AMD EPYC)."]}}